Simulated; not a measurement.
{"material": "amorphous Ga₅₂Zn₃₄Sn₁₄ oxide", "family": "amorphous oxide semiconductors", "design": {"base": "Ga", "second": "Zn", "second_percent": 34, "third": "Sn", "third_percent": 14, "fourth": null, "fourth_percent": 0}, "nominal_atomic_percent": {"Ga": 21.67, "O": 58.33, "Sn": 5.83, "Zn": 14.17}, "method": "The learned potential PET-MAD-S 1.6 cooled 6 melts of about 102 atoms (starting temperature 2900 to 3200 K) at 63 to 71 K/ps, with its pressure corrected to DFT's, to 45% of their starting temperature, and then to 300 K in a few ps. r²SCAN+rVV10 then relaxed each glass's atoms and volume at 0 K. Springs kept the hot anions from pairing. So fast a quench leaves more disorder than a real glass has, and the composition may really crystallise or unmix. VASP then calculated the cells in r²SCAN+rVV10 at one k-point, without spin. A cell counts as relaxed if no force is over 0.15 eV/Å. A learned potential proposes how the ions follow a strain or a field, and directions in which it slides are pinned. That can leave one cell's modulus a fifth too high. The moduli are Voigt's averages, an upper bound. Neighbours are counted within 1.32 times the cation's usual distance to its three nearest anions, and their means are over the cations. The mean bond length averages each kind of bond's median. The formation energy is from the elements' crystals and molecules, whose runs had their own cutoff and k-meshes, with no correction. The electrons' responses are plain r²SCAN's. ε∞ is from our DFT code, by perturbation theory on a 3×3×3 mesh, with the cells as VASP had relaxed them. The ions' part of κ is VASP's, with Born charges from a finite field at one k-point. The spectrum is VASP's, of independent electrons on a 3×3×3 mesh, with the empty bands raised by HSE06's shift. Tauc's line is fitted where α is 30,000 to 200,000 per cm, and no gap is given where it ends well below the cells' lowest transitions. The index is at 633 nm, from our DFT code's ε∞, with that spectrum's dispersion.", "check_against_measurements": {"summary": "Against measurements on dense films and bulk glasses of oxides and oxynitrides, this method's mean error, and its root-mean-square error in a change, were: density 1% low and 5% (45 cases); Young's modulus 18% low and 21% (29 cases); index 1% high and 3% (34 cases); dielectric constant κ 3% low and 37% (76 cases); Tauc gap 13% low and 23% (31 cases, and 1 with no value). Over amorphous materials of all sorts, they were 1% high and 2% for 50 bond lengths, and 1% high and 13% for 53 coordination numbers. No formation energy or thermal conductivity was compared. Those cases had ε∞ from VASP's finite field at one k-point, so the index and κ with our DFT code's ε∞ haven't been compared with measurements.", "properties": {"density": {"bar": "met", "least_change_taken_as_resolved": "12%"}, "Young's modulus": {"bar": "missed, with an error in a change of 21% (23% among films), against a bar of 11% and 64% for predicting no change", "least_change_taken_as_resolved": "26%"}, "refractive index": {"bar": "missed, with an error in a change of 4.1% among films, against a bar of 3.5% and 19% for predicting no change", "least_change_taken_as_resolved": "7%"}, "dielectric constant κ": {"bar": "missed, with an error in a change of 37% (45% among films), against a bar of 15% and 90% for predicting no change", "least_change_taken_as_resolved": "57%"}, "mean bond length": {"bar": "missed, with an error in a change of 2.7% among films, against a bar of 2% and 22% for predicting no change", "least_change_taken_as_resolved": "4%"}, "mean coordination number": {"bar": "missed, with an error in a change of 13% (15% among films), against a bar of 10% and 69% for predicting no change", "least_change_taken_as_resolved": "17%"}}}, "density_g_per_cm3": {"mean": 5.724, "standard_error": 0.04, "cells": 6}, "youngs_modulus_gpa": {"mean": 112.387, "standard_error": 2.693, "cells": 6}, "refractive_index": {"mean": 2.011, "standard_error": 0.001, "cells": 4}, "static_dielectric_constant": {"mean": 13.779, "standard_error": 0.55, "cells": 4}, "mean_coordination": {"mean": 4.74, "standard_error": 0.04, "cells": 6}, "mean_bond_length_angstrom": {"mean": 1.957, "standard_error": 0.002, "cells": 6}, "formation_energy_ev_per_atom": {"mean": -1.839, "standard_error": 0.004, "cells": 6}, "reuss_lower_bound_on_youngs_modulus_gpa": 102.771, "neighbours": {"Ga": {"O": {"number": 4.636, "median_distance_angstrom": 1.891}}, "O": {"Ga": {"number": 1.719, "median_distance_angstrom": 1.891}, "Sn": {"number": 0.584, "median_distance_angstrom": 2.058}, "Zn": {"number": 1.079, "median_distance_angstrom": 2.007}}, "Sn": {"O": {"number": 5.778, "median_distance_angstrom": 2.058}}, "Zn": {"O": {"number": 4.465, "median_distance_angstrom": 2.007}}}, "notes_on_the_results": {"remarks": ["HSE06's highest filled and lowest empty levels at Γ, which may be a defect's, lie 2.97, 2.91, 2.92, 2.80 eV apart in the cells. It puts the six levels on each side of the gap 1.25 eV further apart, on average, than r²SCAN does.", "No Tauc gap is given, since the fitted line ends below the cells' lowest transitions.", "The cells' own indices are 2.013, 2.011, 2.007, 2.013, and those cells' mean density is 5.697 g/cm³."]}, "run_times": ["r²SCAN response to a field in our DFT code, 4 runs (101 to 103 atoms): 30 to 33 s each on one H100."]}